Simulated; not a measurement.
{"material": "amorphous SiO₂/largely crystalline HfO₂ with an oxide layer of Pm, at 10.9×10¹⁴ cations/cm²", "family": "thinner and thicker dipole layers between amorphous silica and largely crystalline hafnia", "design": {"dopant": "Pm", "codopant": null, "share": 50, "cations": 12}, "added_cations_1e14_per_cm2": {"Pm": 10.88}, "method": "Learned potentials made this structure. NEP89 quenched the two films, and PET-MAD relaxed them, and then, with every mass set to 25 u, melted the middle of the stack at 5000 K, held it at 3200 K for 4.5 ps, cooled it to 1400 K in 9 ps and then to 100 K, and relaxed it. r²SCAN in our DFT code at 500 eV (PAW, Γ point, dipole correction) then relaxed it for up to 12 steps, towards 0.12 eV/Å. Atoms tagged 0 stayed where the potentials put them, and those tagged 2 moved as one body. The undoped stacks' and crystalline oxides' values were calculated beforehand in our DFT code, with the same PAW files. A threshold shift is the vacuum step of a blank, which is the same stack with a layer of HfO₂, less this stack's. The learned potential is poor for open 4f shells, so it melted La in place of Pm, and only the DFT relaxation tells the two apart. There Pm is trivalent, with its 4f electrons held in the core, so their levels are left out of the gap. The blank's layer has as many cations as this one. What HSE06 adds to the blank is taken from a blank with eight. No cell was tested for whether bonds still join the silica to the hafnia.", "check_against_measurements": "At this dose the method failed its check. With La, Al and Y, mean shifts from the blank were 0.37 V off, where predicting no shift gives 0.29, though the three came out in the measured order. From the stack with no layer, which wasn't the check's zero, they were 0.20 V off. The measured values were interpolated or scaled from other doses, and the other elements and quantities are unchecked at this one. No measured shift was compared for Pm.", "limits": "There is no silicon channel, gate metal or fixed charge, and the layer was put at the interface by hand. The potentials have no explicit long-range electrostatics. PET-MAD's energies favour large dipoles more than r²SCAN's do, so it probably exaggerates differences between layers. The slab's free faces can set its gap. The melt's height is fixed by an assumed volume for each oxide, which the added thickness mostly repeats.", "note": "This is one small glass. Its step scatters from glass to glass by 0.6 to 1.2 V, depending on the layer, so only the mean of many is a prediction. A state's shares are as our DFT code divides it among the atoms, and another division would give other shares.", "caution": "Some of these results are doubtful; see the notes after them.", "zero_of_the_shifts": "The blank only adds HfO₂ to HfO₂, which should shift nothing, yet its vacuum step lies 0.41 ± 0.05 V from that of the stack with no layer, for an unknown cause. So the zero of these shifts is unsure by about that much, and those from the blank were mostly more negative than the measured ones.", "threshold_shift_of_all_cells_V": {"mean": -0.833, "standard_error": 0.078, "cells": 128, "mean_from_the_stack_with_no_layer": -0.423}, "r2SCAN": {"vacuum_step_hafnia_less_silica_eV": -1.581, "slab_gap_eV": 3.582, "highest_filled_state_shares": {"Si": 0.01, "O": 0.93, "Hf": 0.01, "Pm": 0.05}, "lowest_empty_state_shares": {"Si": 0.0, "O": 0.41, "Hf": 0.55, "Pm": 0.04}, "threshold_shift_V": -0.669, "largest_force_left_eV_per_angstrom": 0.116, "dopants": {"Pm": {"effective_coordination_number": 5.36, "oxygen_bond_angstrom": 2.367, "share_of_its_oxygens_on_Si": 0.34, "share_of_its_oxygens_on_Hf": 0.56}}, "Si_O_Si_bridges": 43, "oxygens_on_one_Si": 10, "O_O_bonds": 0}, "structure_from_the_learned_potentials": {"cell_angstrom": [10.5, 10.5, 31.0], "elements": "Si O O O O Si Si O O O Si O Si O O Si Si O Si Si O O O O O O O Si O O Si O O O O O O O Si O Si Si O O Si O Si O O O O Si O O O O Si O O O Si O O Si O O Si O O Si Si Si O Hf Hf O O O O O O O O Hf O Hf O O O O O Hf O Hf O Hf O O O O O Hf Hf O O Hf Hf O O O O O Hf Hf O O O O Hf Hf O O O O Hf Hf O O O O Hf Hf O O Hf Hf O Hf Hf O O O Hf O Pm Pm O O O O Pm O O O Pm Pm O Pm Pm O Pm O Pm O Pm Pm O O O O Pm O O O", "tags": "000001011011011100101010101100101100001101100101011011011110000110100100221222121111112221212121122121112212111222111122122112111222222112212211111111111111111111111111111111", "positions_angstrom": [[2.89, 8.423, 5.855], [7.888, 6.806, 6.203], [8.286, 2.009, 7.181], [9.665, 8.575, 5.707], [4.387, 8.602, 5.279], [7.82, 6.737, 12.34], [6.776, 9.222, 8.736], [4.306, 3.67, 9.828], [0.867, 6.231, 14.906], [8.072, 8.752, 7.872], [9.928, 2.49, 13.992], [10.114, 4.889, 10.57], [1.938, 3.24, 6.922], [7.245, 10.446, 9.694], [2.783, 4.509, 14.886], [9.256, 6.084, 9.916], [1.843, 8.073, 8.396], [3.144, 2.26, 6.442], [0.068, 7.992, 11.772], [1.388, 6.0, 6.397], [6.066, 2.041, 10.627], [4.971, 0.527, 5.69], [2.994, 5.456, 11.014], [1.742, 9.541, 5.498], [7.893, 6.145, 10.821], [8.966, 5.626, 8.391], [10.074, 7.477, 10.252], [1.3, 4.762, 14.362], [0.643, 9.047, 7.855], [0.4, 2.81, 6.618], [1.236, 2.12, 9.324], [2.182, 4.626, 6.159], [4.124, 7.739, 11.729], [3.323, 2.858, 12.181], [7.006, 9.18, 5.444], [5.868, 2.868, 6.134], [1.496, 6.551, 7.928], [10.315, 5.756, 6.099], [2.75, 7.025, 11.182], [6.081, 8.164, 9.797], [8.16, 8.385, 6.278], [6.614, 0.568, 11.061], [7.475, 0.851, 12.364], [10.125, 0.452, 6.227], [8.85, 5.644, 6.768], [2.298, 0.998, 9.652], [0.329, 9.528, 6.317], [2.337, 7.994, 9.922], [4.987, 1.571, 8.193], [0.515, 1.428, 13.546], [6.697, 7.942, 12.363], [9.874, 1.693, 7.199], [8.744, 1.837, 18.358], [5.364, 10.043, 11.494], [2.157, 7.042, 5.419], [9.317, 7.38, 12.694], [5.533, 8.41, 11.309], [5.253, 4.633, 12.135], [8.736, 1.945, 14.902], [5.635, 9.435, 7.609], [4.702, 1.822, 6.601], [6.578, 3.609, 8.495], [3.113, 8.473, 7.472], [0.116, 3.863, 11.666], [0.362, 9.504, 12.165], [1.97, 3.516, 8.507], [3.934, 4.13, 11.366], [10.328, 1.296, 8.684], [8.047, 4.34, 6.304], [5.445, 2.724, 9.263], [7.188, 3.207, 7.026], [5.518, 9.542, 5.996], [3.467, 2.111, 23.893], [10.466, 0.64, 25.286], [1.864, 7.529, 19.149], [6.962, 2.11, 23.897], [5.211, 4.598, 25.663], [5.217, 7.039, 25.714], [5.469, 8.628, 21.98], [5.218, 9.847, 25.659], [3.33, 4.285, 20.284], [6.779, 10.3, 16.927], [9.025, 8.144, 22.066], [3.578, 9.228, 21.41], [6.606, 2.156, 20.582], [10.374, 6.306, 22.02], [10.463, 4.638, 23.706], [10.461, 7.362, 23.9], [10.472, 9.889, 23.702], [7.523, 7.665, 19.561], [1.719, 9.844, 25.657], [5.13, 9.575, 17.905], [3.464, 4.639, 23.707], [2.692, 3.786, 18.332], [10.464, 2.113, 23.9], [6.877, 4.087, 21.403], [4.916, 7.932, 16.891], [3.465, 7.359, 23.903], [8.712, 4.598, 25.661], [0.327, 6.532, 20.099], [6.969, 7.358, 23.894], [3.61, 5.547, 21.724], [7.114, 7.324, 21.371], [1.727, 5.897, 22.285], [1.719, 1.786, 25.709], [3.467, 0.64, 25.284], [3.381, 2.322, 21.304], [8.71, 7.042, 25.721], [4.505, 0.584, 21.521], [3.344, 7.23, 20.606], [8.586, 3.215, 22.113], [3.471, 9.884, 23.702], [6.965, 5.892, 25.29], [8.713, 3.228, 24.188], [4.979, 3.419, 22.103], [8.786, 0.292, 21.164], [7.604, 5.68, 13.523], [0.323, 3.619, 18.836], [6.964, 0.642, 25.288], [8.714, 8.478, 24.185], [6.363, 10.155, 19.538], [1.712, 4.594, 25.662], [8.718, 9.851, 25.654], [2.741, 0.17, 14.245], [10.056, 2.731, 17.136], [1.714, 8.475, 24.185], [1.669, 8.65, 22.078], [3.444, 9.38, 19.412], [1.738, 3.074, 22.103], [5.212, 1.791, 25.716], [5.214, 3.23, 24.188], [5.218, 8.476, 24.187], [1.708, 7.037, 25.715], [6.965, 9.888, 23.705], [10.46, 5.89, 25.291], [6.654, 0.373, 21.299], [2.38, 5.858, 18.078], [1.715, 3.228, 24.186], [3.462, 5.89, 25.293], [1.305, 0.673, 21.028], [8.712, 1.791, 25.715], [6.966, 4.636, 23.706], [0.006, 9.718, 21.402], [4.041, 0.476, 17.116], [3.61, 2.174, 15.283], [3.172, 6.797, 16.105], [1.08, 4.533, 12.76], [8.442, 5.686, 21.426], [10.489, 0.495, 16.811], [9.385, 3.28, 12.618], [9.089, 6.567, 15.324], [5.825, 2.05, 14.624], [8.888, 9.04, 15.118], [8.875, 4.375, 16.862], [2.323, 0.736, 11.964], [8.916, 5.685, 18.823], [0.37, 9.116, 19.507], [6.502, 2.519, 18.206], [1.917, 0.328, 18.228], [1.948, 8.386, 17.286], [7.175, 0.016, 14.624], [5.706, 5.889, 21.552], [8.74, 9.557, 18.028], [7.032, 4.373, 19.43], [10.252, 2.465, 20.815], [0.588, 9.903, 14.8], [1.473, 7.212, 12.169], [4.367, 3.584, 17.335], [0.76, 2.642, 10.828], [1.726, 2.542, 16.994], [6.79, 3.335, 13.021], [0.171, 3.648, 14.944], [9.227, 7.4, 17.361], [3.045, 2.024, 19.39]]}, "structure_after_r2SCAN": {"cell_angstrom": [10.5, 10.5, 31.0], "elements": "Si O O O O Si Si O O O Si O Si O O Si Si O Si Si O O O O O O O Si O O Si O O O O O O O Si O Si Si O O Si O Si O O O O Si O O O O Si O O O Si O O Si O O Si O O Si Si Si O Hf Hf O O O O O O O O Hf O Hf O O O O O Hf O Hf O Hf O O O O O Hf Hf O O Hf Hf O O O O O Hf Hf O O O O Hf Hf O O O O Hf Hf O O O O Hf Hf O O Hf Hf O Hf Hf O O O Hf O Pm Pm O O O O Pm O O O Pm Pm O Pm Pm O Pm O Pm O Pm Pm O O O O Pm O O O", "tags": "000001011011011100101010101100101100001101100101011011011110000110100100221222121111112221212121122121112212111222111122122112111222222112212211111111111111111111111111111111", "positions_angstrom": [[2.89, 8.423, 5.855], [7.888, 6.806, 6.203], [8.286, 2.009, 7.181], [9.665, 8.575, 5.707], [4.387, 8.602, 5.279], [7.861, 6.681, 12.322], [6.776, 9.222, 8.736], [4.29, 3.639, 9.845], [0.892, 6.242, 14.72], [8.072, 8.752, 7.872], [9.887, 2.519, 13.82], [10.255, 4.932, 10.425], [1.938, 3.24, 6.922], [7.268, 10.464, 9.656], [2.843, 4.589, 14.742], [9.305, 6.109, 9.886], [1.843, 8.073, 8.396], [3.144, 2.26, 6.442], [0.106, 7.984, 11.753], [1.388, 6.0, 6.397], [6.08, 2.05, 10.62], [4.971, 0.527, 5.69], [3.084, 5.475, 11.016], [1.742, 9.541, 5.498], [7.961, 6.08, 10.815], [8.966, 5.626, 8.391], [10.081, 7.521, 10.234], [1.353, 4.777, 14.202], [0.643, 9.047, 7.855], [0.4, 2.81, 6.618], [1.259, 2.094, 9.286], [2.182, 4.626, 6.159], [4.152, 7.791, 11.716], [3.294, 2.858, 12.213], [7.006, 9.18, 5.444], [5.868, 2.868, 6.134], [1.496, 6.551, 7.928], [10.315, 5.756, 6.099], [2.799, 7.035, 11.162], [6.108, 8.168, 9.806], [8.16, 8.385, 6.278], [6.692, 0.6, 11.033], [7.625, 0.959, 12.263], [10.125, 0.452, 6.227], [8.85, 5.644, 6.768], [2.311, 0.973, 9.63], [0.329, 9.528, 6.317], [2.358, 7.988, 9.908], [4.987, 1.571, 8.193], [0.343, 1.346, 13.396], [6.731, 7.865, 12.358], [9.874, 1.693, 7.199], [8.798, 2.014, 18.066], [5.522, 10.044, 11.567], [2.157, 7.042, 5.419], [9.352, 7.359, 12.676], [5.589, 8.419, 11.327], [5.291, 4.585, 12.143], [8.637, 2.135, 14.734], [5.635, 9.435, 7.609], [4.702, 1.822, 6.601], [6.578, 3.609, 8.495], [3.113, 8.473, 7.472], [0.157, 3.902, 11.546], [0.414, 9.486, 12.159], [1.97, 3.516, 8.507], [3.959, 4.106, 11.393], [10.328, 1.296, 8.684], [8.047, 4.34, 6.304], [5.442, 2.723, 9.263], [7.188, 3.207, 7.026], [5.518, 9.542, 5.996], [3.402, 2.23, 23.399], [10.401, 0.76, 24.792], [1.764, 7.685, 18.614], [6.897, 2.23, 23.404], [5.146, 4.717, 25.169], [5.152, 7.159, 25.22], [5.39, 8.708, 21.522], [5.153, 9.967, 25.165], [3.267, 4.436, 19.877], [6.781, 10.555, 16.68], [8.963, 8.249, 21.562], [3.528, 9.327, 20.918], [6.494, 2.226, 20.09], [10.324, 6.406, 21.548], [10.398, 4.758, 23.212], [10.396, 7.481, 23.407], [10.407, 10.009, 23.208], [7.474, 7.66, 19.018], [1.654, 9.964, 25.163], [5.096, 9.697, 17.497], [3.399, 4.759, 23.214], [2.806, 3.913, 17.917], [10.399, 2.233, 23.406], [6.824, 4.189, 20.888], [4.893, 8.114, 16.394], [3.4, 7.479, 23.409], [8.647, 4.718, 25.168], [0.303, 6.656, 19.648], [6.904, 7.477, 23.401], [3.554, 5.734, 21.26], [7.057, 7.437, 20.831], [1.684, 6.096, 21.892], [1.654, 1.906, 25.216], [3.402, 0.76, 24.79], [3.326, 2.473, 20.886], [8.646, 7.162, 25.227], [4.398, 0.692, 21.07], [3.238, 7.356, 20.114], [8.516, 3.323, 21.627], [3.406, 10.004, 23.209], [6.9, 6.011, 24.796], [8.648, 3.348, 23.694], [4.948, 3.524, 21.634], [8.698, 0.417, 20.744], [7.67, 5.617, 13.499], [0.274, 3.837, 18.532], [6.899, 0.762, 24.795], [8.649, 8.597, 23.692], [6.231, 10.108, 19.23], [1.647, 4.714, 25.168], [8.654, 9.97, 25.16], [2.715, 0.31, 14.065], [10.095, 2.919, 16.857], [1.649, 8.595, 23.692], [1.609, 8.852, 21.579], [3.328, 9.459, 18.906], [1.619, 3.149, 21.617], [5.147, 1.911, 25.222], [5.149, 3.35, 23.694], [5.153, 8.596, 23.693], [1.643, 7.156, 25.222], [6.9, 10.007, 23.211], [10.395, 6.01, 24.797], [6.57, 0.469, 20.896], [2.436, 6.006, 17.628], [1.65, 3.348, 23.692], [3.397, 6.009, 24.799], [1.113, 0.829, 20.353], [8.648, 1.91, 25.221], [6.901, 4.755, 23.213], [-0.09, 9.844, 20.874], [4.007, 0.624, 16.764], [3.678, 2.244, 14.994], [3.159, 6.889, 15.722], [1.148, 4.558, 12.609], [8.384, 5.794, 20.929], [10.533, 0.62, 16.52], [9.39, 3.361, 12.463], [9.204, 6.577, 15.142], [5.85, 2.086, 14.418], [8.916, 9.189, 15.095], [8.995, 4.607, 16.478], [2.126, 0.842, 11.93], [8.918, 5.782, 18.478], [0.299, 9.242, 18.977], [6.511, 2.523, 17.818], [1.917, 0.515, 17.904], [1.854, 8.545, 16.689], [7.272, 0.189, 14.459], [5.654, 6.0, 21.034], [8.858, 9.581, 17.457], [7.062, 4.429, 18.938], [10.088, 2.528, 20.288], [0.702, 9.903, 14.723], [1.507, 7.196, 12.135], [4.489, 3.606, 16.996], [0.766, 2.621, 10.782], [1.752, 2.663, 16.706], [6.898, 3.35, 12.929], [0.252, 3.621, 14.728], [9.464, 7.444, 17.109], [3.09, 2.156, 18.979]]}, "notes_on_the_results": {"known_limit": "Where our DFT code holds a lanthanide's 4f shell in the core, it uses pslibrary's PAW files with an added f projector. That projector was set by agreement with VASP, so a repeat in VASP isn't wholly independent. "}, "run_times": ["melt and quench of 2 cells with the learned potential PET-MAD, 64 runs (174 atoms): 4,081 to 6,000 s each on 4 vCPUs (AMD EPYC).", "r²SCAN relaxation in our DFT code, 128 runs (174 atoms): 169 to 997 s each on 16 vCPUs (AMD EPYC, Intel Xeon).", "HSE06 single point in our DFT code, 4 runs (174 atoms): 548 to 1,548 s each on 16 vCPUs (AMD EPYC, Intel Xeon)."]}